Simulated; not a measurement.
{"formula": "Cs2ZnI4", "space_group": "Pnma", "property": "relaxed structure and formation energy", "method": {"name": "r²SCAN+rVV10", "program": "our DFT code"}, "notes": ["A learned potential took the relaxation's first steps, and DFT finished it. No distortion of lower symmetry was looked for, except any that an order of spins or orbitals brings, so the crystal may be unstable against one.", "The values with spin–orbit coupling rest on a further run, with no atom moved. All the others leave it out. In our tests on six compounds, our DFT code and VASP differed by 0.01 eV per atom on average in the coupling's effect on the formation energy.", "The hull is built from a list of measured and predicted phases of these elements, in the same method. Most of those were relaxed by a learned potential and then loosely by DFT, which in a few left the potential's cell as it was.", "A label such as Cs1 counts that element's sites, in the structure's order.", "The formation energy is relative to bcc Cs, hcp Zn and solid I₂.", "The gap of a halide in r²SCAN+rVV10 is typically 25 to 35% too narrow, by our tests.", "With spin–orbit coupling a gap in r²SCAN+rVV10 is usually too narrow, so it needn't be nearer the real one than the gap without."], "caution": "Some of these results are doubtful; see the notes after them.", "values": {"formation_energy_eV_per_atom": -1.358, "energy_above_hull_meV_per_atom": 0, "cohesive_energy_eV_per_atom": 2.65, "band_gap_eV": 3.83, "gap_is_direct": true, "least_direct_gap_eV": 3.83, "density_g_per_cm3": 4.41, "volume_Å3_per_atom": 45.12, "magnetic_order": "none", "formation_energy_with_spin_orbit_eV_per_atom": -1.343, "band_gap_with_spin_orbit_eV": 3.6, "least_direct_gap_with_spin_orbit_eV": 3.6, "dimensions_of_bonding": 3, "is_polar": false, "nearest_neighbours_Å": {"Zn–I": 2.59, "Cs–I": 3.77}, "neighbours": {"Cs1": "9 I at 3.77 to 4.20 Å", "Cs2": "11 I at 3.95 to 4.63 Å and 1 Zn at 4.27 Å", "Zn": "4 I (2 at 2.59 and 2 at 2.61 Å) [ZnI₄ tetrahedron, angles 106 to 117°]", "I1": "1 Zn at 2.61 Å and 5 Cs at 3.83 to 4.44 Å", "I2": "1 Zn at 2.61 Å and 5 Cs at 3.77 to 4.45 Å", "I3": "1 Zn at 2.59 Å and 5 Cs at 3.85 to 4.63 Å"}, "lowest_mixture_of_other_formulas": [{"formula": "Cs3ZnI5", "space_group": "Pnma", "share_of_atoms": 0.643, "formation_energy_eV_per_atom": -1.462, "structure_is_from": "the Materials Project"}, {"formula": "CsZnI3", "space_group": "Cmc2_1", "share_of_atoms": 0.357, "formation_energy_eV_per_atom": -1.153, "structure_is_from": "Alexandria"}], "energy_above_that_mixture_meV_per_atom": -6}, "structure": {"cell": {"a": 10.803, "b": 8.212, "c": 14.241}, "sites": [["Cs", "4c", 0.0258, 0.25, 0.1633], ["Cs", "4c", 0.3684, 0.25, 0.8996], ["Zn", "4c", 0.263, 0.25, 0.578], ["I", "4c", 0.0023, 0.25, 0.8949], ["I", "4c", 0.1882, 0.25, 0.404], ["I", "8d", 0.1685, 0.5088, 0.6539]], "relaxed_in": "r²SCAN+rVV10", "before_relaxation": {"source": "a calculated one from the Materials Project", "space_group": "Pnma", "cell": {"a": 10.958, "b": 8.362, "c": 14.612}, "sites": [["Cs", "4c", 0.0239, 0.25, 0.167], ["Cs", "4c", 0.371, 0.25, 0.9036], ["Zn", "4c", 0.2653, 0.25, 0.578], ["I", "4c", 0.0027, 0.25, 0.9005], ["I", "4c", 0.1901, 0.25, 0.4079], ["I", "8d", 0.1733, 0.5053, 0.6543]]}}, "notes_on_the_results": {"notes": ["Another structure of this formula, one built by analogy with a form of Cs₂HgI₄, in space group P2_1/m, lies 4 meV per atom below the crystal, which counts as a tie, and has nearly the same volume.", "No moments survive from a start with parallel spins.", "The band gap is direct, at Γ.", "Its band edges weren't searched for again with spin–orbit coupling, so its gap with that may be too wide."], "on_the_method": {"known_error": "On compounds with a large volume per atom in our tests, it missed measured formation enthalpies by 0.06 eV per atom and volumes by 1.7% on average. Its competing phases and elements may have used any of our builds. Put on one zero, their energies agreed within 0.13 meV per atom in nine of ten, but about one magnetic run in fifty ended in another state."}}, "run_times": {"relaxation_and_ground_state": ["Our DFT code, r²SCAN+rVV10 single point (28 atoms, 8 k-points, spin-polarised): 17 s on 16 vCPUs (AMD EPYC).", "Our DFT code, r²SCAN+rVV10 single point (28 atoms, 8 k-points): 27 s on 4 vCPUs (AMD EPYC).", "Our DFT code, r²SCAN+rVV10 relaxation, 2 runs (28 atoms): 20 s (36 k-points, 2 steps) and 29 s (8 k-points, 6 steps) on 16 vCPUs (AMD EPYC).", "Our DFT code, r²SCAN+rVV10 single point with band energies, 2 runs (28 atoms, 12 k-points): 20 s (bands at 11 k-points) and 45 s (bands at 52 k-points) on 16 vCPUs (AMD EPYC).", "Our DFT code, r²SCAN+rVV10+SOC single point with band energies (28 atoms, 8 k-points, bands at 11 k-points): 60 s on 16 vCPUs (AMD EPYC).", "Together these used 53 vCPU-minutes."]}}